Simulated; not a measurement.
{"formula": "Y3Pd3Cu", "space_group": "Imm2", "property": "orbital make-up of the electronic states", "method": {"name": "r²SCAN, with Löwdin's projections of the states", "program": "our DFT code", "known_error": "In our tests on 61 crystals, our DFT code and VASP agreed within 0.05 eV on a centre and 1 point on a share nine times in ten, but another choice of orbitals often changes a share by 10 to 60% of itself, and typically moves a centre by 0.1 eV, or by 0.3 for an early metal's d and 0.7 for a metal's p."}, "notes": ["Our DFT code projects the states on free atoms' orbitals, made orthogonal by Löwdin's method, and our own script averages over energy, so counts and shares are approximate.", "A shell's centre is the mean energy of the middle 80% of its filled states, over all its element's atoms, and its marks are the means around their 10% and 90% points. Its count includes its share of the bonds, so a formally empty shell has one too.", "Energies are from the Fermi level, and states are counted down to −12 eV, or −17 for Y 4d. A shell may have gaps between its marks, so its centre is a mean and needn't be a level. Weight in a distant band can pull a mark far out, and the centre too.", "Densities of states are of both spins, and are converged to about 5%, except beside narrow peaks and in dips. Those at the Fermi level are averaged over about 0.1 eV, so beside a steep edge they take in its tail.", "The rest of the states lies in shells that aren't named, such as most elements' outer s, or in no orbital, as between the atoms. Most metals' empty p shells aren't projected on, so their neighbours' counts and shares take in part of that weight.", "The d shell of Y is wide enough to take in part of the neighbours' states, so its weight in the filled states and at the Fermi level can be too high."], "values": {"filled_shells": {"Y 4d": {"electrons_per_atom": 1.9, "centre_eV": -2.35, "lower_mark_eV": -4.4, "upper_mark_eV": -0.3}, "Pd 4d": {"electrons_per_atom": 9.3, "centre_eV": -3.4, "lower_mark_eV": -4.4, "upper_mark_eV": -2.2}, "Cu 3d": {"electrons_per_atom": 9.7, "centre_eV": -3.07, "lower_mark_eV": -4.1, "upper_mark_eV": -2.1}}, "states_at_the_fermi_level_per_eV_per_atom": 0.47, "mean_states_per_eV_per_atom_in_ranges_from_the_fermi_level": {"−1.5 to 0 eV": 0.39, "−0.3 to 0 eV": 0.49, "0 to 0.3 eV": 0.51, "0 to 1.5 eV": 0.79}, "shares_at_the_fermi_level_percent": {"Y 4d": 58, "Pd 4d": 9, "Cu 3d": 2, "the rest": 30}, "states_at_the_fermi_level_per_eV_per_atom_of_its_element": {"Y 4d": 0.63, "Pd 4d": 0.1, "Cu 3d": 0.063}}, "structure": {"cell": {"a": 3.768, "b": 4.188, "c": 18.839}, "sites": [["Y", "2a", 0, 0, 0], ["Y", "2a", 0, 0, 0.3702], ["Y", "2b", 0, 0.5, 0.1836], ["Pd", "2a", 0, 0, 0.5284], ["Pd", "2a", 0, 0, 0.8318], ["Pd", "2b", 0, 0.5, 0.6219], ["Cu", "2b", 0, 0.5, 0.752]], "relaxed_in": "r²SCAN", "starting_structure": "a calculated one from the Alexandria database"}, "ground_state": {"method": "r²SCAN", "program": "our DFT code", "energy_above_hull_meV_per_atom": 55, "magnetic_order": "none"}, "notes_on_the_results": {"notes": ["Within 1.5 eV of the Fermi level the density of states, per eV and atom and averaged over about 0.1 eV, is highest (1.10) at +1.40 eV. Within 1.5 eV of the Fermi level it is lowest (0.16) at −1.40 eV."]}, "run_times": {"this_property": ["Our DFT code, r²SCAN single point with density of states (7 atoms, 10×10×10 k-mesh, 18×18×18 k-mesh for the density of states): 2.2 min on 16 vCPUs (Intel Xeon)."]}}